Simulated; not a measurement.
{"formula": "Sr2RhIr3Ga4", "space_group": "P-4m2", "property": "Bader charges", "method": {"name": "r²SCAN, with Bader's analysis of the density", "program": "our DFT code", "known_error": "In our tests on over 100 crystals, our DFT code's and VASP's mean charges of an element differed by 0.01 e in the median, and by about 0.3 e at most, in perchlorates, where our DFT code's match a calculation with all the electrons."}, "notes": ["Sites are numbered by element in the order of the structure's list, and are given only where an element's atoms differ by 0.05 e or more.", "A Bader charge is not an oxidation state: in a salt it's usually smaller, and in an alloy it also counts how the atoms share the space.", "Our own script averages the atoms' charges, and gives any maximum of the density on a bond between two like atoms of a non-metal or metalloid to those atoms.", "Electrons between the atoms, as in an electride, count as an atom's unless the density has a maximum there.", "The values leave out spin–orbit coupling."], "structure": {"cell": {"a": 4.34, "c": 10.095}, "sites": [["Sr", "2g", 0, 0.5, 0.2414], ["Rh", "1a", 0, 0, 0], ["Ir", "1b", 0.5, 0.5, 0], ["Ir", "2g", 0, 0.5, 0.6263], ["Ga", "1c", 0.5, 0.5, 0.5], ["Ga", "1d", 0, 0, 0.5], ["Ga", "2g", 0, 0.5, 0.8783]], "relaxed_in": "r²SCAN", "starting_structure": "a calculated one from the Alexandria database"}, "values": {"mean_charges_e": {"Sr": 1.41, "Rh": -0.69, "Ir": -1.3, "Ga": 0.44}, "charges_of_unlike_sites_e": {"Ir1": -1.1, "Ir2": -1.4, "Ga1": 0.5, "Ga2": 0.5, "Ga3": 0.38}, "mean_basin_volumes_Å3": {"Sr": 17.3, "Rh": 20.4, "Ir": 25.8, "Ga": 14.4}}, "ground_state": {"method": "r²SCAN", "program": "our DFT code", "energy_above_hull_meV_per_atom": 35, "magnetic_order": "none"}, "run_times": {"this_property": ["Our DFT code, r²SCAN single point with Bader charges (10 atoms, 486 k-points): 65 s on 4 vCPUs (Intel Xeon)."]}}